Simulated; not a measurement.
{"formula": "BaVF5", "space_group": "C2/c", "property": "orbital make-up of the electronic states", "method": {"name": "r²SCAN+U (U = 1 eV on V), with Löwdin's projections of the states", "program": "our DFT code", "known_error": "In our tests on eleven compounds of Cr to Ni, VASP's U, which acts on other orbitals than our DFT code's, gave the d states 1 to 9 points more of the valence edge, in one made the lowest empty state another band's, and moved the d states' centre up by up to 0.4 eV and the anion's p down by up to 0.6 in the five where those were compared, while another choice of orbitals often changes a share by 10 to 60% of itself."}, "notes": ["Our DFT code projects the states on free atoms' orbitals, made orthogonal by Löwdin's method, and our own script averages over energy, so counts and shares are approximate.", "A shell's centre is the mean energy of the middle 80% of its filled states, over all its element's atoms, and its marks are the means around their 10% and 90% points. Its count includes its share of the bonds, so a formally empty shell has one too.", "What a shell has below the lowest energy that is counted, as in the 2s bands of N, O and F, is left out, so its count can be short.", "Energies are from the valence-band top, and states are counted down to −12 eV, or −17 for Ba 5p. A shell may have gaps between its marks, so its centre is a mean and needn't be a level. Weight in a distant band can pull a mark far out, and the centre too.", "The U lowers the filled states of the shell that it acts on and raises the empty ones, so these figures depend on its size.", "The shares of the highest filled and the lowest empty state are means over any states that are degenerate with them. Those within 0.3 eV can differ, since a flatter band nearby can outweigh that state.", "The rest of the states lies in shells that aren't named, such as most elements' outer s, or in no orbital, as between the atoms. Most metals' empty p shells aren't projected on, so their neighbours' counts and shares take in part of that weight.", "The empty d shell of Ba is projected on for the shares, and not for the counts.", "The d shell of Ba is wide enough to take in part of the neighbours' states, so its weight in the filled states can be too high.", "These states are calculated without spin–orbit coupling, which would split Ba 5p.", "The remaining notes are on the crystal's structure and ground state.", "In our tests on five chlorides and bromides, the gap in r²SCAN with a U was up to 1.5 eV too narrow. We have tested no fluoride, whose gap may be several eV too narrow.", "r²SCAN+U can choose the wrong magnetic order, or give one to a crystal that really has none."], "caution": "The crystal's structure or ground state is in some doubt; see the notes after the results.", "structure": {"cell": {"a": 9.72, "b": 7.038, "c": 8.095, "beta": 114.36}, "sites": [["Ba", "4e", 0, 0.449, 0.25], ["V", "4a", 0, 0, 0], ["F", "4e", 0, 0.06, 0.25], ["F", "8f", 0.0132, 0.2714, 0.9709], ["F", "8f", 0.2124, 0.0193, 0.6071]], "relaxed_in": "r²SCAN+U (U = 1 eV on V)", "starting_structure": "a calculated one from the Alexandria database"}, "values": {"filled_shells": {"Ba 5p": {"electrons_per_atom": 5.9, "centre_eV": -11.56, "lower_mark_eV": -11.7, "upper_mark_eV": -9.8}, "V 3d": {"electrons_per_atom": 2.9, "centre_eV": -2.32, "lower_mark_eV": -5.7, "upper_mark_eV": 0.0}, "F 2p": {"electrons_per_atom": 5.7, "centre_eV": -4.57, "lower_mark_eV": -5.8, "upper_mark_eV": -3.6}}, "shares_within_0.3_eV_of_the_valence_band_top_percent": {"V 3d": 81, "F 2p": 17, "Ba 5d": 1, "the rest": 1}, "shares_within_0.3_eV_of_the_conduction_band_bottom_percent": {"V 3d": 86, "F 2p": 11, "Ba 5d": 1, "the rest": 1}, "shares_of_the_highest_filled_state_percent": {"V 3d": 79, "F 2p": 19, "Ba 5d": 1, "the rest": 1}, "shares_of_the_lowest_empty_state_percent": {"V 3d": 86, "F 2p": 11, "Ba 5d": 2, "the rest": 1}}, "ground_state": {"method": "r²SCAN+U", "program": "our DFT code", "energy_above_hull_meV_per_atom": 62, "magnetic_order": "antiferromagnetic"}, "notes_on_the_results": {"notes": ["The highest energy at which Ba 5p holds most of the states is −11.37 eV, and the next band begins 4.95 eV above that.", "The remaining notes are on the crystal's structure and ground state.", "The crystal lies 62 meV per atom above another structure of this formula, one built by analogy with a form of BaMnF₅, in space group P2_12_12_1.", "The electrons with a U may settle in several states, and this is the lowest that a search found in this cell."]}, "run_times": {"this_property": ["Our DFT code, r²SCAN+U single point with density of states, 2 runs (14 atoms, 100 k-points, 800-point k-mesh for the density of states, spin-polarised): 93 to 99 s each on 16 vCPUs (AMD EPYC).", "Of these, the runs added for the analysis of the shells (methods run: r²SCAN+U) used 25 vCPU-minutes.", "Of these, the runs added for the analysis of the band edges (methods run: r²SCAN+U) used 26 vCPU-minutes.", "A calculation may also rest on runs that weren't added for it."]}}